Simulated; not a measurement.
{"formula": "BiSbTe3", "space_group": "R3m", "property": "one free layer's structure and bands, and the energy to peel it off the crystal", "method": {"name": "r²SCAN+rVV10, with HSE06 for the gap that is marked so", "program": "dft", "known_error": "In our tests its exfoliation energies lay within the wide scatter of measurements for three crystals and 35% under the one measurement for a fourth, the gaps of 11 monolayers were on average a fifth narrower than tunnelling spectra give on a substrate (which itself narrows them), and the ionisation energies of three dichalcogenides were within 0.15 eV of the usual values on a substrate, so that with the narrow gaps their affinities came out 0.4 to 0.6 eV too large, while wide-gap BN's ionisation energy was 1.5 eV too small. Those tests were all without HSE06."}, "notes": ["The layer is polar, so its ionisation energies and affinities are for its lower face and then its upper one, by the heights in its structure.", "The layer's other figures leave out spin–orbit coupling.", "The shortest contact between the crystal's layers is Te–Te.", "The layer was relaxed with about 14 Å of vacuum between its images, keeping its symmetry, and wasn't tested for distortions or unstable vibrations. Its cell is converged to about 0.3% by its stress, with any steps made between relaxations in fixed cells.", "The space group and the ground state are the bulk crystal's, as are the sizes of the errors in the later notes, though their warnings about the method hold for the layer too.", "The remaining notes are on the crystal's structure and ground state.", "Without spin–orbit coupling, the gap in r²SCAN+rVV10 of a compound of Pb, Bi or Po can be far wider than the real one, as it is in PbTe and Bi₂Te₃.", "With spin–orbit coupling a gap in r²SCAN+rVV10 is usually too narrow, so it needn't be nearer the real one than the gap without."], "caution": "Some of these results are doubtful; see the notes after them.", "structure": {"free_layer": {"layer_group_in_its_standard_setting": "p3m1", "cell": {"a": 4.314, "b": 4.314, "gamma": 120.0}, "columns": ["element", "x", "y", "height_Å"], "atoms": [["Bi", 0.0, 0.0, 1.984], ["Sb", 0.3333, 0.6667, -2.066], ["Te", 0.0, 0.0, -3.736], ["Te", 0.6667, 0.3333, -0.099], ["Te", 0.3333, 0.6667, 3.736]], "relaxed_in": "r²SCAN+rVV10"}, "bulk_crystal": {"cell": {"a": 4.338, "c": 31.257}, "sites": [["Bi", "3a", 0, 0, 0], ["Sb", "3a", 0, 0, 0.2046], ["Te", "3a", 0, 0, 0.3893], ["Te", "3a", 0, 0, 0.6006], ["Te", "3a", 0, 0, 0.8181]], "relaxed_in": "r²SCAN+rVV10", "starting_structure": "a calculated one from the Materials Project"}}, "values": {"exfoliation_energy_meV_per_Å2": 19.4, "exfoliation_energy_meV_per_atom": 63, "layer_band_gap_eV": 1.02, "layer_gap_is_direct": false, "layer_least_direct_gap_eV": 1.18, "layer_valence_top_at": "a point 0.3 of the way from Γ to K", "layer_conduction_bottom_at": "Γ", "layer_band_gap_hse06_eV": 1.2, "layer_band_gap_with_spin_orbit_eV": 0.35, "layer_ionisation_energy_eV": [5.26, 5.34], "layer_electron_affinity_eV": [4.24, 4.32], "layer_step_in_vacuum_level_eV": 0.07, "layer_magnetic_order": "none", "layer_thickness_between_outermost_nuclei_Å": 7.47, "layer_strain_when_freed_percent": -0.5, "layer_spacing_in_the_crystal_Å": 10.42, "shortest_contact_between_layers_Å": 3.9}, "ground_state": {"method": "r²SCAN+rVV10", "program": "dft", "energy_above_hull_meV_per_atom": 2, "magnetic_order": "none"}, "notes_on_the_results": {"notes": ["Where the edges lie is less sure than the gap, since other valleys may come close.", "In HSE06, by the DFT code, at the same positions and without spin–orbit coupling or a dipole correction, the layer's gap is 1.20 eV, indirect by 0.21 eV. The crystal's gap in HSE06 is 0.64 eV.", "In the DFT code's r²SCAN+rVV10, with no dipole correction, the layer's gap is 0.35 eV with spin–orbit coupling and 1.02 eV without. The gaps alone don't show whether it has inverted the bands."]}, "run_times": {"this_property": ["r²SCAN+rVV10 single point, 8 runs (5 atoms): from 7 s (196 k-points) to 17 s (36 k-points, cell with vacuum) on 4 vCPUs, summing to 1.7 min.", "r²SCAN+rVV10 relaxation in a fixed cell, 3 runs (5 atoms, 49 k-points, cell with vacuum): from 25 s (3 steps) to 40 s (4 steps) on 4 vCPUs, summing to 95 s.", "r²SCAN+rVV10 single point with band energies, 8 runs (5 atoms, 36 k-points, cell with vacuum): from 13 s (bands at 15 k-points) to 35 s (bands at 30 k-points) on 4 vCPUs, summing to 2.3 min.", "HSE06 single point with band energies, 2 runs (5 atoms): 97 s (100 k-points, bands at 9 k-points) and 2.4 min (98 k-points, bands at 4 k-points, cell with vacuum) on 16 vCPUs (AMD EPYC).", "r²SCAN+rVV10+SOC single point with band energies, 2 runs (5 atoms, 25 k-points, cell with vacuum): 32 s (with a search for the band edges) and 35 s (bands at 11 k-points) on 16 vCPUs (AMD EPYC).", "Together these used 1.8 vCPU-hours."]}}